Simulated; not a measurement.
{"formula": "Sr6CuAg2", "space_group": "C2/m", "property": "relaxed structure and formation energy", "method": {"name": "r²SCAN", "program": "dft", "known_error": "On alloys and other crystals with few anions or none in our tests, it missed measured formation enthalpies by 0.05 eV per atom and volumes by 1.5% on average. Its competing phases and elements may have used any of our builds. Put on one zero, their energies agreed within 0.13 meV per atom in nine of ten, but about one magnetic run in fifty ended in another state."}, "notes": ["A learned potential took the relaxation's first steps, and DFT finished it. No distortion of lower symmetry was looked for, except any that an order of spins or orbitals brings, so the crystal may be unstable against one.", "The hull is built from a list of measured and predicted phases of these elements, in the same method. Most of those were relaxed by a learned potential and then loosely by DFT, which in a few left the potential's cell as it was.", "In our tests the cohesive energies of 22 transition metals missed by 0.4 eV per atom on average, and a compound carries its elements' errors in proportion.", "The states at the Fermi level are averaged over about 0.1 eV.", "A label such as Sr1 counts that element's sites, in the structure's order.", "The formation energy is relative to fcc Sr (ferromagnetic in r²SCAN, unlike the real metal; the moments lower that metal by about 8 meV per Sr atom), fcc Cu and fcc Ag.", "Our list of phases has no other structure of this formula, so none was compared."], "structure": {"cell": {"a": 14.409, "b": 4.351, "c": 11.358, "beta": 92.91}, "sites": [["Sr", "4i", 0.0871, 0, 0.7565], ["Sr", "4i", 0.36, 0, 0.9166], ["Sr", "4i", 0.3613, 0, 0.5557], ["Cu", "2a", 0, 0, 0], ["Ag", "4i", 0.2451, 0, 0.2817]], "relaxed_in": "r²SCAN", "before_relaxation": {"source": "a calculated one from the Alexandria database", "space_group": "C2/m", "cell": {"a": 14.389, "b": 4.401, "c": 11.271, "beta": 92.61}, "sites": [["Sr", "4i", 0.0832, 0, 0.7523], ["Sr", "4i", 0.3589, 0, 0.9223], ["Sr", "4i", 0.3605, 0, 0.5562], ["Cu", "2a", 0, 0, 0], ["Ag", "4i", 0.2458, 0, 0.2765]]}}, "values": {"formation_energy_eV_per_atom": -0.101, "energy_above_hull_meV_per_atom": 47, "cohesive_energy_eV_per_atom": 2.37, "band_gap_eV": 0.0, "states_at_fermi_level_per_eV_per_atom": 0.68, "unenhanced_sommerfeld_coefficient_mJ_per_K2_per_mol_of_atoms": 1.61, "density_g_per_cm3": 3.76, "volume_Å3_per_atom": 39.5, "magnetic_order": "none", "dimensions_of_bonding": 3, "is_polar": false, "nearest_neighbours_Å": {"Sr–Cu": 3.08, "Sr–Ag": 3.28}, "neighbours": {"Sr1": "1 Cu at 3.09 Å, 2 Ag at 3.30 Å and 11 Sr at 4.25 to 4.45 Å", "Sr2": "2 Cu at 3.08 Å (90° apart), 2 Ag at 3.43 Å and 1 Sr at 4.10 Å", "Sr3": "3 Ag (2 at 3.28 and 1 at 3.46 Å) and 10 Sr at 4.03 to 4.45 Å", "Cu": "6 Sr (4 at 3.08 and 2 at 3.09 Å) [octahedron]", "Ag": "7 Sr at 3.28 to 3.46 Å"}, "lowest_mixture_of_other_formulas": [{"formula": "Sr5Ag2", "space_group": "C2/c", "share_of_atoms": 0.778, "formation_energy_eV_per_atom": -0.168, "structure_is_from": "Alexandria"}, {"formula": "SrCu", "space_group": "P6_3/mmc", "share_of_atoms": 0.222, "formation_energy_eV_per_atom": -0.076, "structure_is_from": "the Materials Project"}], "energy_above_that_mixture_meV_per_atom": 47}, "notes_on_the_results": {"notes": ["No lower state came from starting with parallel or opposed spins."]}, "run_times": {"relaxation_and_ground_state": ["The learned potential PET-MAD, first guess at the structure, which DFT may not use (9 atoms): 13 s on 4 vCPUs (AMD EPYC).", "r²SCAN single point, 2 runs (9 atoms): 13 s (96 k-points, light settings) and 31 s (24 k-points, spin-polarised) on 4 vCPUs (AMD EPYC).", "r²SCAN single point, 9 runs (9 atoms, 96 k-points, spin-polarised, light settings): 25 to 40 s each on 16 vCPUs (AMD EPYC), summing to 4.6 min.", "r²SCAN relaxation, 2 runs (9 atoms): 16 s (108 k-points, 6 steps) and 19 s (288 k-points, 3 steps) on 16 vCPUs (AMD EPYC).", "r²SCAN single point with band energies (9 atoms, 144 k-points, bands at 194 k-points): 14 s on 16 vCPUs (AMD EPYC).", "Together these used 90 vCPU-minutes."]}}